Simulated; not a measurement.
{"formula": "Sc3Pd2PtIn3", "space_group": "P-62m", "property": "Bader charges", "method": {"name": "r²SCAN, with Bader's analysis of the density", "program": "our DFT code", "known_error": "In our tests on over 100 crystals, our DFT code's and VASP's mean charges of an element differed by 0.01 e in the median, and by about 0.3 e at most, in perchlorates, where our DFT code's match a calculation with all the electrons."}, "notes": ["A Bader charge is not an oxidation state: in a salt it's usually smaller, and in an alloy it also counts how the atoms share the space.", "Our own script averages the atoms' charges, and gives any maximum of the density on a bond between two like atoms of a non-metal or metalloid to those atoms.", "Electrons between the atoms, as in an electride, count as an atom's unless the density has a maximum there.", "The values leave out spin–orbit coupling."], "structure": {"cell": {"a": 7.592, "c": 3.512}, "sites": [["Sc", "3f", 0.3939, 0, 0], ["Pd", "2d", "1/3", "2/3", 0.5], ["Pt", "1a", 0, 0, 0], ["In", "3g", 0.7242, 0, 0.5]], "relaxed_in": "r²SCAN", "starting_structure": "a calculated one from the Open Quantum Materials Database"}, "values": {"mean_charges_e": {"Sc": 1.59, "Pd": -1.53, "Pt": -1.56, "In": -0.05}, "mean_basin_volumes_Å3": {"Sc": 11.8, "Pd": 25.6, "Pt": 24.4, "In": 21.5}}, "ground_state": {"method": "r²SCAN", "program": "our DFT code", "energy_above_hull_meV_per_atom": 42, "magnetic_order": "none"}, "run_times": {"this_property": ["Our DFT code, r²SCAN single point with Bader charges (9 atoms, 686 k-points): 36 s on 4 vCPUs (AMD EPYC)."]}}